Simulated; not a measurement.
{"formula": "FeCu3", "space_group": "P4/mmm", "property": "altermagnetism and spin splitting", "method": {"name": "r²SCAN", "program": "dft", "known_error": "Its classing of a given order agreed with a second analysis for all 137 antiferromagnets in our tests, so it is as sure as the calculated order and structure."}, "notes": ["The remaining notes are on the crystal's structure and ground state.", "r²SCAN puts the magnetic metals Cr, Fe and Co too low in energy beside many of their compounds, so one that has been made can seem unstable, most of all where that element is among its competing phases.", "r²SCAN can give a metal moments that are too large, or that the real one lacks, and can choose the wrong order."], "caution": "The crystal's structure or ground state is in some doubt; see the notes after the results.", "values": {"is_altermagnet": false, "largest_spin_moment_within_a_sphere_μB": 2.95}, "structure": {"cell": {"a": 2.522, "c": 7.311}, "sites": [["Fe", "1a", 0, 0, 0], ["Cu", "1b", 0, 0, 0.5], ["Cu", "2h", 0.5, 0.5, 0.2542]], "relaxed_in": "r²SCAN", "starting_structure": "a calculated one from the Alexandria database"}, "ground_state": {"method": "r²SCAN", "program": "dft", "energy_above_hull_meV_per_atom": 76, "magnetic_order": "antiferromagnetic", "kind_of_order_is_decided_in_this_method": false}, "notes_on_the_results": {"notes": ["In the calculated order, spins are parallel out to 7.13 Å, and opposed in all of the Fe–Fe pairs at 7.31 Å and in none at 7.57 Å. The real crystal's pattern can be another.", "It isn't an altermagnet, since a translation takes one spin's atoms to the other's, which makes the two spins' bands the same at every k-point. None of the orders that were searched is one.", "The remaining notes are on the crystal's structure and ground state.", "The magnetic order is undecided, since the lowest states are too close to rank with confidence."]}}